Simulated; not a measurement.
{"formula": "Ca5AgCl12", "space_group": "C2/m", "property": "magnetic ordering temperature, exchange couplings and magnons", "method": {"name": "r²SCAN+rVV10 fit to collinear orders' energies, with a classical Monte Carlo", "program": "The DFT code and UppASD 6.0.2", "known_error": "Our tests had too few crystals with such spins to give its error."}, "notes": ["These values belong to the calculated collinear order, which may well not be the real one, and another order would have others.", "The couplings are from the energies of collinear orders, with the relaxed crystal held. 10 runs were made, in cells of up to 36 atoms. The k-meshes have 20 to 24 points.", "The model leaves out anisotropy, which can hold a collinear order against a small gain.", "The Curie–Weiss temperature is much rougher than an ordering temperature, and can have the wrong sign where couplings compete.", "A coupling's neighbours are the number of such pairs that an atom of its first site has, on average.", "With the same couplings, quantum spins S would have mean-field and Curie–Weiss temperatures (S + 1)/S times as large as these classical ones.", "The remaining notes are on the crystal's structure and ground state.", "Without a U, the gap in r²SCAN+rVV10 of a compound with moments on an open d shell can be several times too narrow.", "r²SCAN+rVV10 can choose the wrong magnetic order, or give one to a crystal that really has none."], "caution": "The crystal's structure or ground state is in some doubt; see the notes after the results.", "structure": {"cell": {"a": 7.076, "b": 11.958, "c": 11.75, "beta": 103.52}, "sites": [["Ag", "2a", 0, 0, 0], ["Ca", "2d", 0, 0.5, 0.5], ["Ca", "4g", 0, 0.3376, 0], ["Ca", "4h", 0, 0.166, 0.5], ["Cl", "4i", 0.1227, 0, 0.3767], ["Cl", "4i", 0.2992, 0, 0.8683], ["Cl", "8j", 0.1985, 0.1541, 0.1165], ["Cl", "8j", 0.1195, 0.3321, 0.3751]], "relaxed_in": "r²SCAN+rVV10", "starting_structure": "a calculated one from the Alexandria database"}, "values": {"curie_temperature_K": null, "mean_field_temperature_K": null, "curie_weiss_temperature_K": 1.2, "model_keeps_the_order": false, "magnon_bandwidth_meV": null, "mean_spins_with_what_they_induce_μB": {"Ag": 1.0}, "chief_couplings": [{"pair": "Ag–Ag", "distance_Å": 6.95, "neighbours": 4, "J_meV": 0.09}, {"pair": "Ag–Ag", "distance_Å": 7.08, "neighbours": 2, "J_meV": -0.01}, {"pair": "Ag–Ag", "distance_Å": 11.75, "neighbours": 2, "J_meV": 0.0}]}, "ground_state": {"method": "r²SCAN+rVV10", "program": "dft", "energy_above_hull_meV_per_atom": 47, "magnetic_order": "ferromagnetic", "kind_of_order_is_decided_in_this_method": false}, "notes_on_the_results": {"notes": ["They are fitted to E = −Σ J e·e over pairs of unit vectors, so a positive J favours parallel spins. There are 3 couplings, out to 11.8 Å, which take in those of longer bonds. The fit misses the energies by 0.00 meV per spin, where those energies span 0.35 meV per spin. Divalent silver is like divalent copper, for which KCuF₃ came out over four times too warm, and it has hardly been tested here.", "All of one atom's couplings add up to: Ag +0.31 meV.", "Cooled in UppASD, the model ends in another collinear order, 0.01 meV per spin below this order. That gain is 4.0% of the cooled state's energy. In that state the Ag–Ag pairs at 11.75 Å that are parallel in this order have a mean cosine of −1.00.", "In a classical Monte Carlo (UppASD) the cooled state orders at 0.66 K, against 1.2 K in mean field. Since that state isn't the collinear order that was calculated, neither of its temperatures is given as a value.", "The remaining notes are on the crystal's structure and ground state.", "The magnetic order is undecided, since the lowest states are too close to rank with confidence."]}, "run_times": {"this_property": ["r²SCAN+rVV10 single point, 10 runs (36 atoms, spin-polarised): from 21 s (20 k-points) to 45 s (24 k-points) on 16 vCPUs, summing to 4.5 min.", "UppASD, classical Heisenberg Monte Carlo temperature scan with the model's ground state (1 spin and 4 couplings per cell, supercells of some thousands of spins): 29 s on 16 vCPUs (AMD EPYC).", "Together these used 80 vCPU-minutes."]}}